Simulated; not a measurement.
{"formula": "Mg6NiIn3", "space_group": "Pnnm", "property": "plasma frequency and Fermi velocity", "method": {"name": "r²SCAN", "program": "The DFT code and BoltzTraP2 26.3.1", "known_error": "In our tests on 28 metals, its plasma frequencies missed the measured ones by 13% in the median and were mostly too high, most of all in the magnets Fe and FeSn, at 1.7 and 2.6 times the measured."}, "notes": ["BoltzTraP2 interpolated the bands from 4041 irreducible k-points. The sums over the Fermi surface are at 300 K, without spin–orbit coupling. The plasma frequency is Drude's, unscreened. All electrons are taken to have one mean free path λ, which isn't calculated. Correlations that make electrons heavier are left out."], "structure": {"cell": {"a": 8.526, "b": 11.12, "c": 4.55}, "sites": [["Mg", "4g", 0.0189, 0.2307, 0], ["Mg", "4g", 0.2868, 0.8858, 0], ["Mg", "4g", 0.3531, 0.5594, 0], ["Ni", "2a", 0, 0, 0], ["In", "2c", 0, 0.5, 0], ["In", "4g", 0.3434, 0.1681, 0]], "relaxed_in": "r²SCAN", "starting_structure": "a calculated one from the Alexandria database"}, "values": {"plasma_frequency_eV": 4.74, "rms_fermi_velocity_1e5_m_per_s": 7.2, "resistivity_times_mean_free_path_1e-16_ohm_m2": 16.7, "lowest_plasma_frequency_eV": 4.16, "highest_plasma_frequency_eV": 5.55, "resistivity_times_mean_free_path_along_best_axis_1e-16_ohm_m2": 12.4, "resistivity_times_mean_free_path_along_worst_axis_1e-16_ohm_m2": 21.6}, "ground_state": {"method": "r²SCAN", "program": "dft", "energy_above_hull_meV_per_atom": 95, "magnetic_order": "none"}, "notes_on_the_results": {"notes": ["The plasma frequency is 5.55 eV along c, 4.40 along a and 4.16 along b, with a root mean square of 4.74. On their own k-mesh, these sums have 0.36 states per eV and atom at the Fermi level.", "The resistivity times λ is 12.4 × 10⁻¹⁶ Ω m² along c, 18.9 along a and 21.6 along b, with a harmonic mean of 16.7."]}, "run_times": {"this_property": ["r²SCAN single point with band energies, 15 runs (20 atoms, 120 k-points): from 13 s (bands at 99 k-points) to 2.3 min (bands at 1,010 k-points) on 16 vCPUs, summing to 18 min.", "BoltzTraP2, band interpolation and Boltzmann transport, 5 runs (20 atoms): from 5 s (11 bands, 40 irreducible k-points) to 25 s (12 bands, 1,512 irreducible k-points) on 4 vCPUs (AMD EPYC), summing to 54 s.", "BoltzTraP2, band interpolation and Boltzmann transport (20 atoms, 12 bands, 4,041 irreducible k-points): 62 s on 32 vCPUs (AMD EPYC).", "Together these used 5.5 vCPU-hours."]}}